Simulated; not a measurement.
{"formula": "Ge", "space_group": "Fd-3m", "property": "sound speeds, the Debye temperature, and rough estimates of the thermal conductivity", "method": {"name": "Christoffel's equation for sound, starting from the crystal as relaxed in PBE+D3", "program": "dft", "run_in": "PBE+D3", "by_quantity": ["Debye temperature, longitudinal speed of sound, transverse speed of sound: PBE+D3, from the elastic constants"], "in_general": "The elastic constants, from strained cells in the ground state's own method, give the speeds and the Debye temperature. Cahill's model gives the conductivity of a glass, and Slack's formula a rough one for the crystal, with no scattering calculated and the anharmonicity guessed from Poisson's ratio. In our test on 51 measured crystals, with r²SCAN's elastic constants, Slack's was typically off by a factor of 2.6, either way. The ground state's own program gives the stresses. Our own scripts fit the elastic constants to them, and apply the published formulas."}, "structure": {"origin_choice": 2, "cell": {"a": 5.7}, "sites": [["Ge", "8a", 0.125, 0.125, 0.125]], "relaxed_in": "PBE+D3", "starting_structure": "a measured one from the Crystallography Open Database"}, "values": {"longitudinal_sound_speed_of_a_polycrystal_in_km/s": 4.94, "shear_sound_speed_of_a_polycrystal_in_km/s": 3.03, "Debye_mean_of_the_sound_speeds_in_km/s": 3.32, "highest_sound_speed_in_any_direction_in_km/s": 5.23, "lowest_sound_speed_in_any_direction_in_km/s": 2.58, "acoustic_impedance_of_a_polycrystal_in_MRayl": 25.7, "Debye_temperature_from_the_elastic_constants_in_K": 347, "least_lattice_thermal_conductivity_at_300_K_by_Cahill's_model_in_W/(m_K)": 0.7, "lattice_thermal_conductivity_at_300_K_by_Slack's_formula_in_W/(m_K)": null}, "notes_on_the_results": {"notes": ["Sound, from the elastic constants by the DFT code's PBE+D3: in a polycrystal 4.94 km/s lengthwise and 3.03 in shear, from a bulk modulus of 63.4 GPa, a shear modulus of 47.8 GPa and a density of 5.21 g/cm³. Its acoustic impedance is 25.7 MRayl.", "The three waves' speeds in km/s are 4.58, 3.38 and 3.38 along a. Over all directions they range from 2.58 to 5.23.", "Debye temperature: 347 K, from a mean speed of 3.32 km/s, which is over the single crystal's directions and weights the slowest waves most.", "Cahill's model gives 0.70 W/(m K) at 300 K for the conductivity that its lattice would have as a glass, which is roughly the least that it could have.", "In PBE+D3 it is a metal, whose electrons carry and scatter heat, so Slack's estimate is left out."]}, "run_times": {"this_calculation": ["PBE+D3 relaxation in a fixed cell for the elastic constants, 2 runs (2 atoms, 20×20×20 k-mesh): 6 s (3 steps) and 7 s (2 steps) on 16 vCPUs (AMD EPYC)."]}}